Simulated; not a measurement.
{"formula": "CuGeO3", "space_group": "R-3", "property": "barrier to an ion's migration", "of": {"ion": "Cu", "charge": 2, "mechanism": "interstitial", "path": "the easiest"}, "method": {"name": "r²SCAN in a supercell, on paths from nudged elastic bands in the learned potential PET-OMat", "program": "The DFT code, with UPET 0.3.1 and ASE 3.30 for the paths", "known_error": "For insulators' own interstitials we have compared only four barriers with measurements, and plain r²SCAN was 0.2 to 0.4 eV too low for F in three fluorites, and 0.06 for Ag in AgBr; none of those tests was on a magnet."}, "notes": ["For such a defect a potential can be much farther from DFT than for a simple ion in a salt.", "The remaining notes are on the crystal's structure and ground state.", "r²SCAN can choose the wrong magnetic order, or give one to a crystal that really has none."], "caution": "Some of these results are doubtful; see the notes after them.", "values": {"barrier_eV": null}, "structure": {"cell": {"a": 14.896, "c": 7.981}, "sites": [["Cu", "18f", 0.0098, 0.4101, 0.4479], ["Ge", "18f", 0.0412, 0.8207, 0.5356], ["O", "18f", 0.0104, 0.7073, 0.4226], ["O", "18f", 0.0469, 0.5474, 0.3734], ["O", "18f", 0.0732, 0.1826, 0.4002]], "relaxed_in": "r²SCAN", "starting_structure": "a calculated one from the Materials Cloud three-dimensional crystals database, as copied in the data set Massive Atomic Diversity"}, "ground_state": {"method": "r²SCAN", "program": "dft", "energy_above_hull_meV_per_atom": 53, "magnetic_order": "antiferromagnetic"}, "notes_on_the_results": {"notes": ["Those differ slightly, which adds to the error of any difference between the runs, and can by itself fail a check.", "No barrier is given, since with the charge of Cu as a simple ion, the saddle's supercell has no gap left, so either that isn't its charge, a level of the interstitial's own is partly filled, or the supercell is too small.", "The search ran in the learned potential PET-OMat, in a supercell of 60 atoms that repeats every 10.1 Å, with the crystal's lattice held. The interstitial is made by adding Cu²⁺, against a uniform background charge.", "As the potential relaxes it, without DFT, the interstitial can rest in several forms. Form A is at (0.33, 0.67, 0.23), with 3 O at 2.00 Å. Form B, which is 0.23 eV higher, is at (0.12, 0.26, 0.16), with 2 O at 1.91 Å, 1 more O at 2.67 Å and 2 Ge at 2.72 to 3.11 Å. Form C, which is 0.70 eV higher, is at (0.21, 0.56, 0.39), with 2 O at 1.92 Å, 2 Ge at 2.78 to 2.83 Å and 1 Cu at 2.65 Å.", "Energies are counted from the interstitial's lowest form, and the potential's values, with the same correction for the cell's size, are in brackets. Those values, all of the potential's other figures below and the lengths of the hops come from structures that the potential relaxed and DFT didn't. The interstitial's hops calculated in r²SCAN are one from form A to form C, of 2.14 Å, with its saddle at 0.98 eV (0.76); one from form B to form C, of 2.38 Å in the bc plane, at 1.28 eV (0.92).", "The potential's own energies, on structures that it relaxed and DFT didn't, give 0.92 eV. Taken as they stand, DFT's give a path in the ab plane at 1.28 eV, which includes −0.07 eV for the cell's size, from structures that the potential relaxed and DFT didn't. That figure fails a check, so it may be far off, and doesn't count as a value. The path also needs 1 other kind of hop, with a lower saddle, which only the potential calculated.", "In the supercell the potential has 0.99 eV for the saddle that limits its own easiest path, and on the same structures, with no atom moved, a second potential, MACE-MPA-0, has 0.92 eV.", "The remaining notes are on the crystal's structure and ground state.", "Another structure of this formula, a measured one (COD 1539510) in space group Pmma, lies 17 meV per atom below the crystal.", "Without a U, the gap in r²SCAN of a compound with moments on an open d shell can be several times too narrow."]}, "run_times": {"this_property": ["The learned potential PET-OMat, relaxations and nudged elastic bands for an interstitial's hops, then single points of the smaller cell in MACE-MPA-0 (61 atoms, at least 19 paths, minima and saddles relaxed again with 241 atoms): 61 min on 16 vCPUs (Intel Xeon).", "The learned potential PET-OMat, finite-difference Hessian to precondition DFT's steps, 3 runs (61 atoms): 37 to 39 s each on 4 vCPUs (AMD EPYC), summing to 1.9 min.", "r²SCAN single point, 10 runs (61 atoms, 1 k-point, spin-polarised, charged cell): 55 to 99 s each on 4 vCPUs (Intel Xeon), summing to 12 min.", "r²SCAN single point, 5 runs (61 atoms, 1 k-point, spin-polarised, charged cell): 2.6 to 4.9 min each on 4 vCPUs (Intel Xeon), summing to 17 min.", "r²SCAN single point (61 atoms, 1 k-point, spin-polarised, charged cell): 3.1 min on 16 vCPUs (AMD EPYC).", "r²SCAN single point, with its SCF unconverged (61 atoms, 1 k-point, spin-polarised, charged cell): 11 min on 4 vCPUs (Intel Xeon).", "Together these used 20 vCPU-hours."]}}